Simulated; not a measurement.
{"formula": "La2Pd17", "space_group": "R-3m", "property": "relaxed structure and formation energy", "method": {"name": "r²SCAN", "program": "dft", "known_error": "On alloys and other crystals with few anions or none in our tests, it missed measured formation enthalpies by 0.05 eV per atom and volumes by 1.5% on average. Its competing phases and elements may have used any of our builds. Put on one zero, their energies agreed within 0.13 meV per atom in nine of ten, but about one magnetic run in fifty ended in another state."}, "notes": ["A learned potential took the relaxation's first steps, and DFT finished it. No distortion of lower symmetry was looked for, except any that an order of spins or orbitals brings, so the crystal may be unstable against one.", "The hull is built from a list of measured and predicted phases of these elements, in the same method. Most of those were relaxed by a learned potential and then loosely by DFT, which in a few left the potential's cell as it was.", "In our tests the cohesive energies of 22 transition metals missed by 0.4 eV per atom on average, and a compound carries its elements' errors in proportion.", "The states at the Fermi level are averaged over about 0.1 eV.", "A label such as Pd1 counts that element's sites, in the structure's order.", "Our list of phases has no other structure of this formula, so none was compared."], "values": {"formation_energy_eV_per_atom": -0.365, "energy_above_hull_meV_per_atom": 10, "cohesive_energy_eV_per_atom": 4.45, "band_gap_eV": 0.0, "states_at_fermi_level_per_eV_per_atom": 1.16, "unenhanced_sommerfeld_coefficient_mJ_per_K2_per_mol_of_atoms": 2.75, "density_g_per_cm3": 10.66, "volume_Å3_per_atom": 17.1, "magnetic_order": "none", "dimensions_of_bonding": 3, "is_polar": false, "nearest_neighbours_Å": {"Pd–Pd": 2.63, "La–Pd": 3.13}, "neighbours": {"La": "19 Pd at 3.13 to 3.55 Å", "Pd1": "13 Pd at 2.71 to 3.07 Å and 1 La at 3.13 Å", "Pd2": "10 Pd (4 at 2.64, 4 at 2.66 and 2 at 2.79 Å) and 2 La at 3.46 Å [icosahedron]", "Pd3": "10 Pd at 2.64 to 3.07 Å and 2 La at 3.21 Å", "Pd4": "9 Pd at 2.63 to 2.88 Å and 3 La (1 at 3.33, 1 at 3.38 and 1 at 3.55 Å) [distorted icosahedron]"}, "lowest_mixture_of_other_formulas": [{"formula": "LaPd5", "space_group": "P6/mmm", "share_of_atoms": 0.632, "formation_energy_eV_per_atom": -0.594, "structure_is_from": "the Materials Project"}, {"formula": "Pd", "share_of_atoms": 0.368}], "energy_above_that_mixture_meV_per_atom": 10}, "structure": {"cell": {"a": 9.145, "c": 13.459}, "sites": [["La", "6c", 0, 0, 0.3332], ["Pd", "6c", 0, 0, 0.1007], ["Pd", "9d", 0.5, 0, 0.5], ["Pd", "18f", 0.3008, 0, 0], ["Pd", "18h", 0.1645, 0.8355, 0.4875]], "relaxed_in": "r²SCAN", "before_relaxation": {"source": "a calculated one from the Alexandria database", "space_group": "R-3m", "cell": {"a": 9.226, "c": 13.595}, "sites": [["La", "6c", 0, 0, 0.3325], ["Pd", "6c", 0, 0, 0.1007], ["Pd", "9d", 0.5, 0, 0.5], ["Pd", "18f", 0.302, 0, 0], ["Pd", "18h", 0.1645, 0.8355, 0.4874]]}}, "notes_on_the_results": {"notes": ["The formation energy is relative to double hcp La and fcc Pd (ferromagnetic in r²SCAN, unlike the real metal; the moments lower that metal by about 10 meV per Pd atom).", "The relaxed crystal is itself among the listed phases, one from Alexandria.", "No lower state came from starting with parallel or opposed spins."]}, "run_times": {"relaxation_and_ground_state": ["The learned potential PET-MAD, first guess at the structure, which DFT may not use (19 atoms): 12 s on 4 vCPUs (Intel Xeon).", "r²SCAN single point, 2 runs (19 atoms): 22 s (108 k-points, light settings) and 37 s (32 k-points, spin-polarised) on 4 vCPUs (Intel Xeon).", "r²SCAN single point, 19 runs (19 atoms): from 11 s to 79 s (both of those: 108 k-points, spin-polarised, light settings) on 16 vCPUs (Intel Xeon), summing to 7.4 min.", "r²SCAN relaxation (19 atoms, 112 k-points, 5 steps): 33 s on 16 vCPUs (Intel Xeon).", "r²SCAN single point with band energies (19 atoms, 175 k-points, bands at 100 k-points): 33 s on 16 vCPUs (Intel Xeon).", "Together these used 2.4 vCPU-hours."]}}